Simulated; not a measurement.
{"formula": "Fe3Al2Si3O12", "space_group": "Ia-3d", "property": "the elastic constants, and the bulk, shear and Young's moduli, in a hybrid", "method": {"name": "small strains in a hybrid, starting from the crystal as relaxed in B3LYP", "program": "dft", "run_in": "B3LYP", "as_run": ["The DFT code strained the relaxed crystal in B3LYP. Its stresses aren't corrected for its coarse k-mesh, since r²SCAN may not hold this insulator's state."], "in_general": "The crystal is strained slightly along each independent direction, in the hybrid that relaxed it and its own magnetic order. Each cell's atoms are relaxed on a coarse k-mesh, and r²SCAN's change of stress on a fine one corrects for that, except in a magnetic or correlated insulator, or where a strain nearly closes r²SCAN's gap. The moduli are Hill's means at 0 K. The DFT code relaxes the crystal and each strained cell's atoms, and gives the stresses. Our own scripts combine them and fit the constants."}, "caution": "Some of these results are doubtful; see the notes after them.", "values": {"bulk_modulus_in_GPa": 165, "shear_modulus_in_GPa": 88, "Young's_modulus_in_GPa": 224}, "structure": {"cell": {"a": 11.621}, "sites": [["Fe", "24c", 0.125, 0, 0.25], ["Al", "16a", 0, 0, 0], ["Si", "24d", 0.375, 0, 0.25], ["O", "96h", 0.034, 0.0468, 0.653]], "relaxed_in": "B3LYP", "starting_structure": "a measured one from the Crystallography Open Database"}, "notes_on_the_results": {"notes": ["The DFT code strained the relaxed crystal in B3LYP. Its stresses aren't corrected for its coarse k-mesh, since r²SCAN may not hold this insulator's state.", "Elastic constants in GPa (atoms relaxed under strains of about 1%, averaged over magnetic domains): C₁₁ = 288, C₁₂ = 104, C₄₄ = 85.0.", "A polycrystal, by Hill's mean: bulk modulus 165 GPa, shear modulus 87.9 GPa, Young's modulus 224 GPa, Poisson's ratio 0.27."], "on_the_method": {"caveats": ["Its ground state is ferrimagnetic by opposed spins, unequal in size or number, on sites that are all alike in the starting structure."]}}, "run_times": {"this_calculation": ["B3LYP relaxation in a fixed cell for the elastic constants, 7 runs (80 atoms, 4 k-points, spin-polarised): from 2.8 min (5 steps) to 19 min (9 steps) on 32 vCPUs, summing to 55 min."]}}